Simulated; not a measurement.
{"step": "MoOBr* → MoBr* + O*", "face": "β-Mo₂N(001)", "about": "Part of a network of reactions for the thermal atomic layer deposition of Mo2N on itself. The slab was cut from the crystal at rev-vdW-DF2's lattice (a = 4.244, c = 7.987 Å), and is 10.3 Å thick, with its lowest 67% of atoms held and Mo and N outermost. In rev-vdW-DF2 it had the lowest surface energy of 12 endings with the film's own formula, of 8 low-index faces that aren't polar, each in its smallest cell. In rev-vdW-DF2's tests of this slab with Cl, CO and an adatom, a finer k-mesh than the energies' moved an energy of adsorption by up to 0.03 eV (1.3%), a wider cell (where the site was the same) by 0.01 eV (0.4%), and more held layers by 0.01 eV (0.6%), where the percentages are of those energies' mean size. In rev-vdW-DF2 3.5% of the bulk crystal's phonon modes are imaginary, down to 125i cm⁻¹, so it may distort, though this slab didn't. By that functional's static energies this ending would take up more N wherever the film is stable, so a lone fragment here binds to a face that would probably be partly covered. Vibrations are taken on a rigid slab, so by the reduced mass the stretch of a bond to one of its N, other than H's, can be a quarter or more too low. The film is taken to be this form of the crystal, though it may grow in another, or be amorphous.", "method": "Plane-wave PAW DFT in our DFT code. rev-vdW-DF2 made the structures and vibrations, from starts that learned potentials proposed, and r²SCAN+rVV10, optB88-vdW and RPBE are single points on those structures. optB88-vdW is close kin to rev-vdW-DF2, so their agreement shows little, and RPBE has no dispersion, so it binds large fragments too weakly. A star marks what is adsorbed. Each fragment is alone in its cell on a clean face, where a film that grows is crowded and rough. Energies are electronic, with no zero-point energy unless they say so. The slab is Mo72N36, with its lowest 72 atoms held, in a cell of 1.08 nm² by 25 Å, with a dipole correction. Its k-mesh is 2×2 shifted for structures and 3×3 shifted for energies, which are extrapolated from a Gaussian smearing of 0.2 eV. Each energy had a search for lower electronic states. rev-vdW-DF2's also tested for a magnet, and the other methods have spin only where it found one. Wavenumbers are with the slab held still, so by the reduced mass the stretch of a bond to one of its atoms is too low, by up to about half where that atom is much the lighter. Reactants and products are each at their lowest found, and apart, from runs that aren't among those timed here. Atoms count as bonded within 1.22 times the sum of their covalent radii plus 0.1 Å, and hollows of different stacking aren't told apart.", "search": "The learned potential PET-MAD began 18 scans and 40 guesses with the bonds half made, and refined the lowest, which it also tried at 24 other places. Another learned potential climbed from 32 copies of the lowest tops. DFT tried 3 of the lowest paths, and a lower one may exist. Moves between sites and conformers are taken to be faster than the step. One calculator jumped between all these structures, which is the likely cause of any warning on its trajectory's energy.", "known_errors": ["Against 15 barriers of small molecules on Ru, Rh, Ir and NiAl, derived from measurements (three are those of functionals that match molecular beams, one of them RPBE), the mean absolute error was 0.41 eV (46% of the mean size) in rev-vdW-DF2, 0.50 (55%) in r²SCAN+rVV10, 0.35 (39%) in optB88-vdW and 0.16 (18%) in RPBE. On average rev-vdW-DF2 put the 7 from the gas 0.56 eV (77%) too low, the 5 splittings on the surface 0.29 eV (31%) too low and the 3 recombinations 0.28 eV (22%) too high. In rev-vdW-DF2, 29 differences between them of over 0.2 eV (0.87 on average) were 58% off, and 86% had the right sign. So rev-vdW-DF2 missed our pass mark (0.2 eV and 25%, with differences under 50% off and 85% right in sign). RPBE met it. Trends between faces are barely tested. No measured case had a halogen, a precursor or a large ligand, or was on Mo or a silicide.", "In all 26 whole reactions that were checked against tabulated enthalpies (of metal halides, carbonyls and RuO₄), all four methods put the way from the gaseous precursor to the film too far uphill, by a mean 1.6 to 1.9 eV a molecule (47% to 57% of the mean size). Their spread doesn't show this error, and how it's shared among the steps is unknown.", "A random 162 steps were searched again on PET-MAD alone, about three times as hard and from another seed. In rev-vdW-DF2 its top was over 0.1 eV lower (about 14% of a typical barrier) in 24, and that much higher in 11. Only 10 of the lower ones were converged saddles that lead to the products, and those were at most 0.5 eV lower.", "As a test of the program alone, VASP made r²SCAN+rVV10 single points on the same structures for 1099 steps of smaller fragments without spin. Its barriers differed from our DFT code's by a mean 0.004 eV (0.6% of their mean size), and by at most 0.03."], "outcome": "The top is a saddle that was converged on DFT's forces, with a negative curvature along its mode. DFT relaxations from its two sides gave the structures before and after it. Those could stop at 0.05 eV/Å, so either may be a shelf and no true minimum.", "top_above_the_reactants_eV": {"rev-vdW-DF2": 1.78, "r²SCAN+rVV10": 1.74, "optB88-vdW": 1.67, "RPBE": 1.69, "range": "0.11 eV, 6% of their mean size (0.11 eV without RPBE)"}, "reaction_energy_eV": {"rev-vdW-DF2": 1.28, "r²SCAN+rVV10": 1.38, "optB88-vdW": 1.24, "RPBE": 1.17, "range": "0.21 eV, 17% of their mean size (0.14 eV without RPBE)", "signs": "agree"}, "rates": {"about": "By transition-state theory, at kT/h over the highest in free energy of the top and the two sides, with no tunnelling, diffusion or count of equivalent paths. Where two fragments meet, a constant is per site, and is to be multiplied by both coverages. The adsorbate's atoms vibrate harmonically on a rigid slab, with imaginary modes and those under 50 cm⁻¹ raised to that, which understates the entropy of what is loosely bound.", "°C": [200, 300, 400], "forward": {"rev-vdW-DF2_zero_point_change_to_the_top_eV": -0.02, "rev-vdW-DF2_prefactor_over_the_top_at_300_°C_per_s": "7.7e+12", "log10_rate_constant_per_s": {"rev-vdW-DF2": [-5.9, -2.6, -0.2], "r²SCAN+rVV10": [-5.5, -2.2, 0.0], "optB88-vdW": [-4.7, -1.6, 0.6], "RPBE": [-4.9, -1.8, 0.4], "range": [1.2, 1.0, 0.8], "range_without_RPBE": [1.2, 1.0, 0.8]}}, "backward": {"rev-vdW-DF2_zero_point_change_to_the_top_eV": 0.01, "rev-vdW-DF2_prefactor_over_the_top_at_300_°C_per_s": "2.2e+12", "log10_rate_constant_per_s": {"rev-vdW-DF2": [6.9, 7.9, 8.5], "r²SCAN+rVV10": [8.4, 9.1, 9.6], "optB88-vdW": [7.7, 8.5, 9.1], "RPBE": [6.7, 7.7, 8.4], "range": [1.7, 1.4, 1.2], "range_without_RPBE": [1.5, 1.2, 1.1]}}}, "in_rev-vdW-DF2": {"apart": {"MoOBr*": "Mo to 4 Mo; Br to 1 Mo; O to 1 Mo", "MoBr*": "Mo to 5 Mo", "O*": "O to 3 Mo"}, "along_the_path": {"before": {"eV_against_the_top_on_the_structures_mesh": -0.83, "parting_Mo1–O3_Å": 1.99, "bonded": "Mo to 3 Mo and 1 N; Br to 1 Mo; O to 1 Mo"}, "top": {"eV_against_the_top_on_the_structures_mesh": 0.0, "parting_Mo1–O3_Å": 3.12, "bonded": "Mo to 2 Mo and 1 N; Br to 1 Mo; O to 1 Mo"}, "after": {"eV_against_the_top_on_the_structures_mesh": -0.24, "parting_Mo1–O3_Å": 4.62, "bonded": "Mo to 5 Mo; Br to 1 Mo; O to 1 Mo"}}, "at_the_top": {"bonds_to_the_slab_Å": {"Mo1–Mo(s)": [2.21, 2.54], "Mo1–N(s)": [2.35], "Br2–Mo(s)": [2.77], "O3–Mo(s)": [1.72]}, "own_bonds_Å": {"Mo1–Br2": 2.56}, "bader_charge_e": -0.87, "bader_charges_e": {"Mo1": 0.53, "Br2": -0.54, "O3": -0.86}, "work_function_eV": {"clean": 4.15, "with_it": 4.45}, "d_band_centre_of_the_bonded_atoms_when_clean_eV": -0.32, "largest_move_of_a_slab_atom_Å": 0.35, "wavenumbers_cm-1": "30i 53 102 123 138 181 196 241 806", "structure_Å": "Mo1 0.00 0.00 1.46; Br2 0.76 -2.23 2.45; O3 1.05 2.92 1.79; Mo(s) 1.19 0.01 -0.41; N(s) -0.52 1.64 -0.15; Mo(s) -1.89 -0.06 -0.23; Mo(s) 1.02 -2.90 -0.22; Mo(s) 1.14 3.04 0.08"}}, "run_times": ["a search for a fragment's poses with the learned potential PET-MAD (111 atoms): 1,106 s on 16 vCPUs (Intel Xeon).", "a search for a step's saddles with the learned potential PET-MAD (111 atoms): 684 s on 16 vCPUs (AMD EPYC).", "rev-vdW-DF2 search for a saddle and its ends in our DFT code, with the learned potential PET-MAD choosing the steps, 2 runs (111 atoms): 1,222 to 2,371 s each on 16 vCPUs (AMD EPYC, Intel Xeon).", "rev-vdW-DF2 relaxation of a slab in our DFT code (108 atoms): 56 s on 16 vCPUs (AMD EPYC).", "rev-vdW-DF2 single point on a slab in our DFT code, with a search for lower electronic states, 3 runs (108 to 111 atoms): 35 to 890 s each on 16 vCPUs (AMD EPYC, Intel Xeon).", "r²SCAN+rVV10 single point on a slab in our DFT code, with a search for lower electronic states, 2 runs (108 to 111 atoms): 332 to 410 s each on 16 vCPUs (Intel Xeon).", "optB88-vdW single point on a slab in our DFT code, with a search for lower electronic states, 2 runs (108 to 111 atoms): 169 to 247 s each on 16 vCPUs (Intel Xeon).", "RPBE single point on a slab in our DFT code, with a search for lower electronic states, 2 runs (108 to 111 atoms): 77 to 180 s each on 16 vCPUs (Intel Xeon).", "searches for saddles and their ends with a learned potential, and not DFT (111 atoms): 17 s on one shared H100.", "rev-vdW-DF2 force constants of an adsorbate by finite differences in our DFT code (111 atoms): 325 s on 16 vCPUs (AMD EPYC)."]}